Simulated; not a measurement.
{"formula": "Sr3SiO5", "space_group": "P4/ncc", "property": "Seebeck coefficient against doping and temperature", "of": {"carriers": "electrons"}, "method": {"name": "Boltzmann equation at a constant relaxation time, on r²SCAN's bands with spin–orbit coupling", "program": "The DFT code and BoltzTraP2 26.3.1", "known_error": "In our only tests with gaps over 1 eV in r²SCAN, on three oxides and TiCoSb, whose gaps reach 2.2 eV, it fell short of all 14 measured coefficients, typically by a third. Our checks add no k-points between the lines that a note describes, so a value can occasionally be off by several times what they show, above all where many bands cross near an edge, as in a supercell."}, "notes": ["Each mass is that of one parabolic band with as many electrons and the same conductivity or Seebeck coefficient.", "The values without an axis are for grains of all orientations side by side.", "While one sign of carrier conducts, the coefficient depends on how the relaxation time changes with energy, and not on its length. The second set of values has scattering in proportion to the density of states, which in doped crystals missed measurements by more, nearly always falling short, and sometimes had the wrong sign.", "Doping only moves the Fermi level in the static crystal's bands, which is crude at 10²¹ per cm³. Phonon drag and polarons are left out, and whether the crystal can be so doped or so heated isn't calculated.", "The remaining notes are on the crystal's structure and ground state.", "The gap in r²SCAN is typically 20 to 30% too narrow, by our tests."], "caution": "Some of these results are doubtful; see the notes after them.", "values": {"net_doping_per_cm3": [1e+18, 1e+19, 1e+20, 1e+21], "seebeck_coefficient_microvolt_per_K": {"300 K": [-382, -193, -59, -43], "600 K": [-474, -279, -115, -72], "900 K": [-540, -345, -173, -94]}, "seebeck_coefficient_with_scattering_by_density_of_states_microvolt_per_K": {"300 K": [-336, -153, -35, 5], "600 K": [-423, -230, -66, 36], "900 K": [-473, -277, -96, 34]}, "seebeck_coefficient_by_axis_microvolt_per_K": {"a": {"300 K": [-382, -193, -59, -37], "600 K": [-473, -278, -112, -63], "900 K": [-535, -339, -164, -82]}, "c": {"300 K": [-382, -193, -59, -49], "600 K": [-476, -282, -121, -84], "900 K": [-550, -355, -188, -108]}}, "conductivity_over_relaxation_time_1e18_per_ohm_m_s": {"300 K": [0.066, 0.65, 6.2, 34], "600 K": [0.063, 0.63, 5.9, 33], "900 K": [0.058, 0.58, 5.3, 31]}, "conductivity_over_relaxation_time_by_axis_1e18_per_ohm_m_s": {"a": {"300 K": [0.066, 0.65, 6.1, 28], "600 K": [0.063, 0.63, 5.8, 28], "900 K": [0.057, 0.56, 5.1, 26]}, "c": {"300 K": [0.066, 0.66, 6.2, 46], "600 K": [0.064, 0.64, 6.1, 45], "900 K": [0.06, 0.6, 5.7, 42]}}, "fermi_level_above_the_conduction_band_bottom_eV": {"300 K": [-0.05, 0.02, 0.18, 0.48], "600 K": [-0.15, -0.03, 0.16, 0.47], "900 K": [-0.29, -0.1, 0.12, 0.44]}, "conductivity_mass_in_electron_masses": {"300 K": [0.43, 0.43, 0.46, 0.83], "600 K": [0.44, 0.45, 0.48, 0.85], "900 K": [0.49, 0.49, 0.53, 0.9]}, "seebeck_mass_in_electron_masses": {"300 K": [0.42, 0.42, 0.43, 1.4], "600 K": [0.43, 0.43, 0.46, 1.2], "900 K": [0.48, 0.48, 0.54, 1.1]}, "highest_power_factor_over_relaxation_time_1e10_W_per_m_K2_s": {"300 K": 6.2, "600 K": 17, "900 K": 28}, "doping_at_that_power_factor_per_cm3": {"300 K": 1e+21, "600 K": 1e+21, "900 K": 1e+21}, "seebeck_coefficient_at_that_power_factor_microvolt_per_K": {"300 K": -43, "600 K": -72, "900 K": -94}, "with_a_coefficient_of_at_least_100_microvolt_per_K": {"highest_power_factor_over_relaxation_time_1e10_W_per_m_K2_s": {"300 K": 2.7, "600 K": 8.0, "900 K": 27}, "doping_at_that_power_factor_per_cm3": {"300 K": 2e+19, "600 K": 1e+20, "900 K": 8e+20}, "seebeck_coefficient_at_that_power_factor_microvolt_per_K": {"300 K": -131, "600 K": -101, "900 K": -100}}, "gap_of_these_bands_eV": 4.65}, "structure": {"origin_choice": 2, "cell": {"a": 6.954, "c": 10.789}, "sites": [["Sr", "4c", 0.25, 0.25, 0.0088], ["Sr", "8f", 0.0615, 0.9385, 0.25], ["Si", "4b", 0.75, 0.25, 0], ["O", "4c", 0.25, 0.25, 0.2797], ["O", "16g", 0.0911, 0.6519, 0.4079]], "relaxed_in": "r²SCAN", "starting_structure": "a measured one from the Crystallography Open Database"}, "ground_state": {"method": "r²SCAN", "program": "dft", "energy_above_hull_meV_per_atom": 6, "magnetic_order": "none"}, "notes_on_the_results": {"notes": ["The bands have a gap of 4.65 eV, against a gap of 4.65 eV without spin–orbit coupling.", "Within 0.3 eV of their bottom, the conduction bands have minima at Γ (one valley).", "The sums count the calculated bands' states within 1.2 eV of the band edges, with BoltzTraP2's limit on the Fermi function's argument (fd._FD_XMAX) set to 60. For the second set, our script finds the mean squared velocity at each energy in bins of 0.005 meV, on up to eight randomly shifted k-meshes.", "BoltzTraP2 interpolated the bands from 531 k-points that symmetry leaves distinct, and misses further points near the edges by about 2 meV. The crystal's lattice planes lie up to 10.8 Å apart, so each k-point near a band edge was put on a line of 16 across the zone, at right angles to those planes. As a check, the sums were repeated with lines of half as many, and with a Fourier series that is smoother from one line to the next, each time with other random shifts. That changes the given tables of Seebeck coefficients and conductivities by 2% or less, with a coefficient's size taken as at least 86 μV/K and at most 500.", "The highest power factor is sought among the dopings of 10¹⁷ to 10²¹ per cm³ that give the coefficient the carriers' own sign, and leave the Fermi level within 0.5 eV of the gap. At 300, 600 and 900 K it is still rising at one of those limits. At 300, 600 and 900 K its coefficient is under 100 μV/K in size, so the carriers' own conduction of heat would leave a poor thermoelectric.", "The remaining notes are on the crystal's structure and ground state.", "Learned potentials relaxed some other structures of this formula and put them higher, and DFT didn't calculate them, so one may still be lower."]}, "run_times": {"this_property": ["r²SCAN+SOC single point with band energies, 6 runs (36 atoms, 36 k-points): from 43 s (bands at 16 k-points) to 5.8 min (bands at 124 k-points) on 16 vCPUs, summing to 21 min.", "BoltzTraP2, band interpolation and Boltzmann transport, 3 runs (36 atoms, 22 bands): from 20 s (278 irreducible k-points) to 27 s (531 irreducible k-points) on 4 vCPUs (AMD EPYC), summing to 72 s.", "BoltzTraP2, band interpolation and search for valleys (36 atoms, 22 bands, 164 irreducible k-points): 2 s on 4 vCPUs (Intel Xeon).", "Together these used 5.7 vCPU-hours."]}}